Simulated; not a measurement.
{"formula": "Cs2LiRuCl6", "space_group": "P-3m1", "property": "altermagnetism and spin splitting", "method": {"name": "r²SCAN+rVV10", "program": "dft", "known_error": "Its classing of a given order agreed with a second analysis for all 137 antiferromagnets in our tests, so it is as sure as the calculated order and structure."}, "notes": ["These values belong to the calculated collinear order, which may well not be the real one, and another order would have others.", "The remaining notes are on the crystal's structure and ground state.", "Without a U, the gap in r²SCAN+rVV10 of a compound with moments on an open d shell can be several times too narrow.", "r²SCAN+rVV10 can choose the wrong magnetic order, or give one to a crystal that really has none."], "caution": "The crystal's structure or ground state is in some doubt; see the notes after the results.", "values": {"is_altermagnet": false, "largest_spin_moment_within_a_sphere_μB": 0.73}, "structure": {"cell": {"a": 7.113, "c": 5.96}, "sites": [["Cs", "2d", "1/3", "2/3", 0.246], ["Li", "1a", 0, 0, 0], ["Ru", "1b", 0, 0, 0.5], ["Cl", "6i", 0.1571, 0.8429, 0.7325]], "relaxed_in": "r²SCAN+rVV10", "starting_structure": "a calculated one, made by putting other elements into a structure from the Materials Project or the Crystallography Open Database and relaxing it with the learned potential PET-OMat"}, "ground_state": {"method": "r²SCAN+rVV10", "program": "dft", "energy_above_hull_meV_per_atom": 0, "magnetic_order": "antiferromagnetic", "kind_of_order_is_decided_in_this_method": false}, "notes_on_the_results": {"notes": ["In the calculated order, spins are opposed in all of the Ru–Ru pairs at 5.96 Å and in 2/3 at 7.11 Å. The real crystal's pattern can be another.", "It isn't an altermagnet, since a translation takes one spin's atoms to the other's, which makes the two spins' bands the same at every k-point. None of the orders that were searched is one.", "The remaining notes are on the crystal's structure and ground state.", "The magnetic order is undecided, since the lowest states are too close to rank with confidence.", "In its magnetic order, a distortion strains the crystal by up to 0.3% and shifts atoms by up to 0.02 Å, which is averaged out in the structure that is given.", "The ground state leaves out spin–orbit coupling, which is strong on Ru, and can change or remove the moments, and with them the order and any gap."]}}